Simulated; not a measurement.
{"material": "amorphous SiO₂/largely crystalline HfO₂ with an oxide layer of 50% Ba and 50% P", "family": "dipole layers between amorphous silica and largely crystalline hafnia", "design": {"dopant": "P", "codopant": "Ba", "share": 50}, "added_cations_1e14_per_cm2": {"Ba": 3.63, "P": 3.63}, "method": "Learned potentials made this structure. NEP89 quenched the two films, and PET-MAD relaxed them, and then, with every mass set to 25 u, melted the middle of the stack at 5000 K, held it at 3200 K for 4.5 ps, cooled it to 1400 K in 9 ps and then to 100 K, and relaxed it. r²SCAN at 500 eV (PAW, Γ point, dipole correction) then relaxed it for up to 12 steps, towards 0.12 eV/Å. Atoms tagged 0 stayed where the potentials put them, and those tagged 2 moved as one body. The undoped stacks' and crystalline oxides' values were calculated beforehand in the DFT code, with the same PAW files. A threshold shift is the vacuum step of a blank, which is the same stack with a layer of HfO₂, less this stack's. In trials with P alone, no chain of bonds joined the silica to the hafnia in 3 of 16 cells. The shift of such a cell is that of two separate faces with the oxide between them, and not of a bonded gate stack.", "check_against_measurements": "This method missed its check: for six elements, differences between mean shifts were 0.32 V off, where 0.25 was allowed and predicting no change gives 0.44. That supports a large change's direction, and not its size. The other quantities are unchecked. No measured shift was compared for Ba. No measured shift was compared for P.", "limits": "There is no silicon channel, gate metal or fixed charge, and the layer was put at the interface by hand. The potentials have no explicit long-range electrostatics. PET-MAD's energies favour large dipoles more than r²SCAN's do, so it probably exaggerates differences between layers. The slab's free faces can set its gap. The melt's height is fixed by an assumed volume for each oxide, which the added thickness mostly repeats.", "note": "This is one small glass. Its step scatters from glass to glass by 0.6 to 1.2 V, depending on the layer, so only the mean of many is a prediction. A state's shares are as the DFT code divides it among the atoms, and another division would give other shares.", "zero_of_the_shifts": "The blank only adds HfO₂ to HfO₂, which should shift nothing, yet its vacuum step lies 0.26 ± 0.05 V from that of the stack with no layer, for an unknown cause. So the zero of these shifts is unsure by about that much, and those from the blank were mostly more negative than the measured ones.", "threshold_shift_of_all_cells_V": {"mean": -0.84, "standard_error": 0.082, "cells": 128, "mean_from_the_stack_with_no_layer": -0.575}, "r2SCAN": {"vacuum_step_hafnia_less_silica_eV": -1.312, "slab_gap_eV": 3.549, "highest_filled_state_shares": {"O": 0.94, "Si": 0.04, "Hf": 0.01, "Ba": 0.0, "P": 0.0}, "lowest_empty_state_shares": {"O": 0.39, "Si": 0.0, "Hf": 0.61, "Ba": 0.0, "P": 0.0}, "threshold_shift_V": -0.691, "largest_force_left_eV_per_angstrom": 0.085, "dopants": {"Ba": {"effective_coordination_number": 6.07, "oxygen_bond_angstrom": 2.747, "share_of_its_oxygens_on_Si": 0.57, "share_of_its_oxygens_on_Hf": 0.48}, "P": {"effective_coordination_number": 3.95, "oxygen_bond_angstrom": 1.541, "share_of_its_oxygens_on_Si": 0.12, "share_of_its_oxygens_on_Hf": 0.75}}, "Si_O_Si_bridges": 44, "oxygens_on_one_Si": 9, "O_O_bonds": 0}, "structure_from_the_learned_potentials": {"cell_angstrom": [10.5, 10.5, 31.0], "elements": "O O Si O Si Si Si O O O O Si O O O O O O O Si O Si O Si O Si Si O O Si O Si O O O O O Si O O Si O Si Si O O Si O O O O Si Si O O O Si O Si O O O O O O O O Si O Si Si O Hf O O Hf O Hf O O Hf O Hf O O O O O Hf Hf O O Hf O O O O Hf O O Hf O O O O O O O Hf Hf O O O O Hf O Hf O Hf Hf O O Hf Hf Hf O O Hf O O Hf O Hf O O O O Hf O Hf O O O O Ba P Ba O O O O O O O O P P O Ba O O O O P O Ba", "tags": "0111000110110110100101010110110110111100010001011111101100011000100111012211111112222121122112112121121111221221212222211222112122222111221121211111111111111111111111", "positions_angstrom": [[1.367, 3.552, 9.43], [0.459, 4.678, 11.695], [6.994, 4.683, 9.874], [4.699, 3.355, 11.107], [2.68, 0.043, 7.635], [1.785, 3.06, 7.934], [7.221, 2.867, 6.319], [4.515, 8.56, 13.567], [7.554, 7.954, 10.893], [1.906, 1.447, 7.867], [6.6, 9.751, 12.334], [3.034, 8.887, 12.7], [5.672, 4.278, 9.022], [3.24, 0.04, 13.054], [2.455, 7.478, 13.566], [3.459, 10.0, 8.981], [5.718, 4.277, 13.37], [0.466, 3.497, 7.009], [2.461, 7.602, 8.961], [9.505, 2.536, 14.26], [6.526, 1.433, 5.918], [0.236, 5.307, 14.797], [8.234, 2.994, 7.671], [7.753, 9.709, 11.045], [9.153, 5.465, 6.941], [2.946, 5.966, 13.727], [8.486, 2.287, 11.443], [6.089, 9.77, 7.152], [7.707, 0.946, 11.037], [6.109, 8.789, 13.57], [8.081, 5.749, 9.26], [0.195, 8.861, 11.279], [10.01, 2.38, 10.904], [5.876, 3.805, 6.532], [0.316, 2.004, 13.567], [0.035, 7.234, 11.249], [6.179, 5.611, 11.135], [0.913, 3.229, 11.003], [10.291, 7.312, 8.254], [7.688, 7.738, 7.73], [4.943, 3.433, 7.843], [9.301, 9.597, 11.636], [8.811, 6.591, 8.062], [9.366, 3.856, 6.789], [3.839, 0.305, 6.488], [3.73, 8.59, 11.135], [5.399, 0.698, 6.884], [2.082, 2.466, 11.798], [8.522, 5.718, 12.016], [6.715, 7.26, 13.282], [3.65, 5.505, 12.328], [10.119, 5.982, 12.15], [7.295, 6.746, 11.882], [5.242, 8.067, 8.942], [8.363, 2.489, 13.082], [9.215, 1.779, 15.687], [3.756, 8.474, 9.513], [8.5, 3.417, 5.4], [6.584, 8.789, 8.319], [7.649, 3.464, 10.649], [10.243, 6.413, 13.736], [1.533, 9.385, 7.339], [3.312, 3.668, 7.632], [7.314, 9.8, 9.368], [6.483, 9.227, 15.077], [0.505, 9.265, 9.732], [5.182, 1.82, 8.074], [4.96, 4.606, 11.969], [4.08, 5.566, 14.904], [4.758, 4.055, 14.656], [1.046, 8.33, 8.518], [1.424, 9.235, 12.217], [8.495, 9.656, 24.066], [4.997, 0.592, 25.593], [6.845, 1.54, 19.749], [2.238, 1.611, 13.763], [10.106, 4.17, 20.31], [5.3, 2.901, 19.573], [0.237, 5.787, 16.389], [4.862, 4.98, 22.016], [10.131, 0.794, 20.973], [10.242, 5.524, 23.784], [1.49, 4.405, 24.07], [3.245, 0.268, 23.782], [3.243, 5.515, 23.775], [5.782, 3.756, 15.886], [10.245, 0.273, 23.774], [1.93, 0.983, 18.241], [1.685, 3.917, 20.089], [6.744, 6.991, 25.166], [1.492, 0.59, 25.594], [6.787, 4.276, 20.193], [4.893, 9.043, 20.123], [1.49, 3.032, 25.544], [2.888, 5.499, 19.884], [8.362, 6.866, 20.75], [4.989, 3.034, 25.548], [8.509, 3.129, 19.467], [3.242, 2.99, 23.588], [9.591, 9.934, 17.085], [6.973, 1.155, 21.757], [8.491, 5.844, 25.6], [0.4, 9.368, 19.936], [9.758, 1.533, 19.083], [1.548, 4.882, 21.942], [1.304, 1.964, 21.294], [10.243, 8.247, 23.587], [6.743, 8.245, 23.583], [6.722, 5.806, 21.477], [10.244, 6.994, 25.172], [4.994, 5.842, 25.589], [3.358, 2.868, 20.206], [10.245, 2.997, 23.586], [8.694, 2.197, 21.355], [3.244, 6.989, 25.163], [3.244, 8.241, 23.579], [10.245, 1.74, 25.168], [6.745, 0.272, 23.776], [6.744, 1.738, 25.172], [3.255, 1.476, 21.729], [8.418, 4.824, 22.123], [8.495, 0.59, 25.594], [1.494, 9.655, 24.065], [3.244, 1.738, 25.172], [9.97, 5.845, 21.398], [5.159, 2.15, 21.603], [8.493, 8.286, 25.54], [3.323, 6.28, 21.545], [4.993, 8.283, 25.537], [8.496, 3.032, 25.542], [4.993, 4.401, 24.069], [6.744, 5.52, 23.778], [8.494, 4.407, 24.072], [1.576, 9.87, 21.935], [6.244, 8.983, 18.764], [8.522, 10.236, 21.844], [1.496, 8.284, 25.538], [4.995, 9.655, 24.066], [5.181, 7.211, 20.933], [0.207, 0.936, 16.912], [1.496, 5.843, 25.596], [9.726, 4.081, 14.732], [6.739, 2.993, 23.591], [1.217, 4.103, 18.061], [7.053, 0.605, 16.705], [3.342, 0.503, 18.478], [4.823, 7.725, 16.454], [3.72, 2.865, 14.432], [5.31, 10.043, 21.829], [6.965, 3.226, 17.887], [1.747, 5.004, 14.298], [3.687, 9.588, 18.015], [9.249, 4.344, 17.862], [2.851, 8.284, 20.429], [3.522, 0.294, 20.064], [6.118, 4.406, 17.282], [0.075, 5.115, 17.822], [6.69, 5.785, 17.151], [8.669, 7.977, 18.365], [0.113, 6.261, 18.832], [4.464, 1.502, 18.115], [4.846, 4.381, 18.148], [0.969, 7.378, 21.467], [1.42, 8.721, 20.874], [1.562, 0.826, 15.519], [4.81, 0.996, 11.024]]}, "structure_after_r2SCAN": {"cell_angstrom": [10.5, 10.5, 31.0], "elements": "O O Si O Si Si Si O O O O Si O O O O O O O Si O Si O Si O Si Si O O Si O Si O O O O O Si O O Si O Si Si O O Si O O O O Si Si O O O Si O Si O O O O O O O O Si O Si Si O Hf O O Hf O Hf O O Hf O Hf O O O O O Hf Hf O O Hf O O O O Hf O O Hf O O O O O O O Hf Hf O O O O Hf O Hf O Hf Hf O O Hf Hf Hf O O Hf O O Hf O Hf O O O O Hf O Hf O O O O Ba P Ba O O O O O O O O P P O Ba O O O O P O Ba", "tags": "0111000110110110100101010110110110111100010001011111101100011000100111012211111112222121122112112121121111221221212222211222112122222111221121211111111111111111111111", "positions_angstrom": [[1.367, 3.552, 9.43], [0.452, 4.669, 11.638], [7.002, 4.676, 9.848], [4.498, 3.402, 10.935], [2.68, 0.043, 7.635], [1.785, 3.06, 7.934], [7.221, 2.867, 6.319], [4.552, 8.641, 13.586], [7.57, 7.94, 10.854], [1.906, 1.447, 7.867], [6.612, 9.72, 12.295], [3.068, 8.903, 12.665], [5.672, 4.278, 9.022], [3.273, 0.057, 12.9], [2.527, 7.516, 13.589], [3.459, 10.0, 8.981], [5.643, 4.212, 13.155], [0.466, 3.497, 7.009], [2.461, 7.602, 8.961], [9.542, 2.758, 14.254], [6.526, 1.433, 5.918], [0.234, 5.474, 14.647], [8.234, 2.994, 7.671], [7.77, 9.694, 11.032], [9.153, 5.465, 6.941], [2.945, 5.98, 13.63], [8.483, 2.296, 11.443], [6.089, 9.77, 7.152], [7.728, 0.938, 11.071], [6.158, 8.759, 13.533], [8.081, 5.749, 9.26], [0.199, 8.837, 11.26], [9.989, 2.374, 10.877], [5.876, 3.805, 6.532], [0.438, 2.416, 13.616], [0.026, 7.216, 11.095], [6.152, 5.616, 11.056], [0.895, 3.205, 10.971], [10.291, 7.312, 8.254], [7.688, 7.738, 7.73], [4.943, 3.433, 7.843], [9.31, 9.565, 11.644], [8.811, 6.591, 8.062], [9.366, 3.856, 6.789], [3.839, 0.305, 6.488], [3.757, 8.555, 11.129], [5.399, 0.698, 6.884], [2.054, 2.366, 11.694], [8.51, 5.696, 11.948], [6.665, 7.207, 13.208], [3.611, 5.584, 12.2], [10.107, 5.987, 12.015], [7.276, 6.722, 11.816], [5.242, 8.067, 8.942], [8.413, 2.556, 13.078], [9.329, 1.936, 15.65], [3.756, 8.474, 9.513], [8.5, 3.417, 5.4], [6.584, 8.789, 8.319], [7.605, 3.444, 10.646], [10.267, 6.544, 13.554], [1.533, 9.385, 7.339], [3.312, 3.668, 7.632], [7.314, 9.8, 9.368], [6.618, 9.128, 15.027], [0.505, 9.265, 9.732], [5.182, 1.82, 8.074], [4.862, 4.627, 11.794], [4.085, 5.516, 14.762], [4.747, 4.018, 14.484], [1.046, 8.33, 8.518], [1.427, 9.179, 12.212], [8.826, 9.919, 23.626], [5.328, 0.855, 25.153], [7.129, 1.752, 19.346], [2.244, 1.606, 13.646], [10.396, 4.381, 19.926], [5.584, 3.147, 19.233], [0.344, 6.155, 16.161], [5.167, 5.19, 21.558], [10.429, 1.01, 20.605], [10.574, 5.787, 23.344], [1.822, 4.668, 23.63], [3.576, 0.531, 23.341], [3.575, 5.778, 23.335], [5.858, 3.719, 15.626], [10.576, 0.536, 23.333], [2.187, 1.33, 17.862], [1.961, 4.121, 19.717], [7.076, 7.254, 24.726], [1.824, 0.853, 25.154], [7.109, 4.466, 19.841], [5.158, 9.274, 19.738], [1.822, 3.295, 25.104], [3.158, 5.722, 19.433], [8.537, 7.099, 20.106], [5.321, 3.297, 25.108], [8.781, 3.344, 19.086], [3.574, 3.253, 23.148], [9.611, 9.978, 16.884], [7.277, 1.386, 21.347], [8.823, 6.107, 25.16], [0.745, 9.671, 19.503], [10.048, 1.746, 18.72], [1.908, 5.116, 21.509], [1.596, 2.19, 20.906], [10.575, 8.51, 23.147], [7.075, 8.508, 23.143], [7.017, 6.057, 21.053], [10.576, 7.257, 24.732], [5.325, 6.105, 25.149], [3.652, 3.11, 19.854], [10.576, 3.26, 23.146], [8.987, 2.429, 20.974], [3.576, 7.252, 24.723], [3.575, 8.504, 23.139], [10.577, 2.003, 24.728], [7.077, 0.536, 23.336], [7.076, 2.001, 24.731], [3.544, 1.693, 21.326], [8.763, 5.225, 21.686], [8.827, 0.854, 25.154], [1.825, 9.918, 23.625], [3.576, 2.002, 24.732], [10.209, 6.219, 20.74], [5.462, 2.356, 21.225], [8.825, 8.549, 25.099], [3.606, 6.482, 21.1], [5.325, 8.546, 25.097], [8.827, 3.295, 25.102], [5.325, 4.664, 23.629], [7.076, 5.783, 23.338], [8.826, 4.67, 23.631], [1.94, 10.104, 21.508], [6.437, 9.172, 18.334], [8.832, 10.459, 21.447], [1.828, 8.547, 25.098], [5.327, 9.918, 23.625], [5.452, 7.446, 20.523], [0.285, 0.923, 16.719], [1.828, 6.106, 25.155], [9.628, 4.325, 14.721], [7.07, 3.256, 23.15], [1.425, 4.431, 17.69], [7.088, 0.69, 16.532], [3.586, 0.804, 18.065], [4.672, 7.785, 16.22], [3.702, 2.827, 14.343], [5.622, 10.272, 21.416], [7.228, 3.445, 17.521], [1.72, 5.05, 14.174], [3.901, 9.926, 17.513], [9.417, 4.723, 17.603], [3.14, 8.512, 19.943], [3.806, 0.534, 19.643], [6.329, 4.543, 16.874], [0.275, 5.423, 17.566], [6.863, 5.892, 16.522], [8.549, 7.826, 17.506], [0.33, 6.559, 18.602], [4.726, 1.801, 17.742], [5.139, 4.658, 17.84], [1.259, 7.655, 21.031], [1.738, 8.983, 20.425], [1.548, 0.646, 15.259], [4.851, 1.028, 10.969]]}, "run_times": ["melt and quench of 2 cells with the learned potential PET-MAD, 64 runs (166 atoms): 2,567 to 7,205 s each on 4 vCPUs (AMD EPYC, Intel Xeon).", "r²SCAN relaxation, 128 runs (166 atoms): 124 to 1,775 s each on 16 vCPUs (AMD EPYC, Intel Xeon).", "HSE06 single point, 4 runs (166 atoms): 391 to 830 s each on 16 vCPUs (AMD EPYC)."]}